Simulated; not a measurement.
{"formula": "Y2Co3CuGe4", "space_group": "P-4m2", "property": "electric field gradients and quadrupole couplings", "method": {"name": "r²SCAN", "program": "dft", "known_error": "In our tests on 74 crystals, none a known magnet or with a U, 83 quadrupole couplings lay typically 10% from the measured ones, but small ones can be far off, and in four salts with nearly degenerate d orbitals Fe's Mössbauer splittings were mostly 1.6 to 3 times too large."}, "notes": ["The gradients are for atoms at rest. Vzz is the tensor's principal value of largest size. A coupling is the size of eQVzz/h, for the isotope's tabulated quadrupole moment Q (Stone, IAEA, INDC(NDS)-0833, 2021). A site's number counts its element's sites in the structure's order.", "The gradients are those of the magnetic state, whose order, uneven filling of the orbitals or slight distortion can give a site a gradient or an asymmetry that the structure's symmetry forbids. Where it makes a site's atoms differ, the largest is given. An NQR line leaves out the hyperfine field of that order, which would split it.", "The remaining notes are on the crystal's structure and ground state.", "r²SCAN puts the magnetic metals Cr, Fe and Co too low in energy beside many of their compounds, so one that has been made can seem unstable, most of all where that element is among its competing phases.", "r²SCAN can give a metal moments that are too large, or that the real one lacks, and can choose the wrong order."], "structure": {"cell": {"a": 4.058, "c": 9.685}, "sites": [["Y", "2g", 0, 0.5, 0.2543], ["Co", "1a", 0, 0, 0], ["Co", "2g", 0, 0.5, 0.6212], ["Cu", "1b", 0.5, 0.5, 0], ["Ge", "1c", 0.5, 0.5, 0.5], ["Ge", "1d", 0, 0, 0.5], ["Ge", "2g", 0, 0.5, 0.8587]], "relaxed_in": "r²SCAN", "starting_structure": "a calculated one from the Alexandria database"}, "values": {"sites": {"Y": {"Vzz_1e21_V_per_m2": 2.99, "asymmetry": 0.4}, "Co1": {"Vzz_1e21_V_per_m2": -3.42, "asymmetry": 0.0, "isotope": "59Co", "quadrupole_coupling_size_MHz": 34.7, "highest_NQR_line_MHz": 7.43}, "Co2": {"Vzz_1e21_V_per_m2": -1.05, "asymmetry": 0.47, "isotope": "59Co", "quadrupole_coupling_size_MHz": 10.7, "highest_NQR_line_MHz": 2.24}, "Cu": {"Vzz_1e21_V_per_m2": 0.69, "asymmetry": 0.0, "Vzz_axis": "along c", "isotope": "63Cu", "quadrupole_coupling_size_MHz": 3.65, "highest_NQR_line_MHz": 1.83}, "Ge1": {"Vzz_1e21_V_per_m2": -5.8, "asymmetry": 0.0, "isotope": "73Ge", "quadrupole_coupling_size_MHz": 27.5, "highest_NQR_line_MHz": 4.58}, "Ge2": {"Vzz_1e21_V_per_m2": -6.16, "asymmetry": 0.0, "isotope": "73Ge", "quadrupole_coupling_size_MHz": 29.2, "highest_NQR_line_MHz": 4.86}, "Ge3": {"Vzz_1e21_V_per_m2": 2.5, "asymmetry": 0.72, "isotope": "73Ge", "quadrupole_coupling_size_MHz": 11.8, "highest_NQR_line_MHz": 1.89}}}, "ground_state": {"method": "r²SCAN", "program": "dft", "energy_above_hull_meV_per_atom": 59, "magnetic_order": "antiferromagnetic"}, "notes_on_the_results": {"notes": ["By Löwdin's projections, Cu's d orbitals hold 9.69 electrons, and dxy + dx²−y² − (dxz + dyz)/2 − dz² is −0.01, with z along the axis of Vzz. These counts move charge from anions to cations, so they compare only between sites with like neighbours, and to about 0.03 electron. A positive imbalance makes Vzz more positive, but uneven p orbitals, which aren't counted, often outweigh it.", "At Y, Co1, Co2, Ge1, Ge2 and Ge3, a coarser mesh of k-points may change the gradient by up to a quarter, or by 0.04 × 10²¹ V/m² where it is small."]}, "run_times": {"this_property": ["r²SCAN single point with electric field gradients, 2 runs (20 atoms, spin-polarised): 2.6 min (294 k-points) and 4.0 min (576 k-points) on 16 vCPUs (AMD EPYC).", "r²SCAN single point (20 atoms, 294 k-points, spin-polarised): 2.4 min on 16 vCPUs (AMD EPYC).", "Together these used 2.4 vCPU-hours."]}}